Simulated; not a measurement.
{"formula": "La2S3", "space_group": "Pnma", "property": "point defect", "of": {"defect": "interstitial S"}, "method": {"name": "r²SCAN+rVV10 supercell at one k-point, searched from several starting structures in PBEsol, corrected for its size, and set against HSE06's band edges", "program": "VASP 6.6.1, with our DFT code for the band edges and the permittivity, and pydefect 0.10.1 for the correction"}, "notes": ["Charges from +2 to −2 were calculated, in a supercell of 80 atoms whose images lie 11.2 Å apart. There, at one mean-value k-point, away from Γ, VASP relaxed 20 defect structures with PBEsol, and then, with r²SCAN+rVV10, the best at each charge that the defect held. A relaxation stops, often at its first step in the second functional, once it is predicted to gain under 4 meV more in the first or 8 meV in the second, and that gain is counted. One that runs out of steps may have up to 50 meV left. The size correction (after Kumagai and Oba) uses a static permittivity of 18 to 20 by axis.", "Each charge's spin was chosen at a k-point that splits degenerate levels, and in PBEsol unless another came close there, so a higher one may be the true one. Only its likeliest places were calculated, so a lower one may have been missed. Only the nearest neighbours are listed, so longer bonds may be left out.", "The remaining notes are on the crystal's structure and ground state.", "The gap in r²SCAN+rVV10 is typically 20 to 30% too narrow, by our tests."], "caution": "Some of these results are doubtful; see the notes after them.", "structure": {"cell": {"a": 7.587, "b": 4.15, "c": 15.844}, "sites": [["La", "4c", 0.145, 0.25, 0.2045], ["La", "4c", 0.2645, 0.25, 0.9558], ["S", "4c", 0.0103, 0.25, 0.3903], ["S", "4c", 0.1462, 0.25, 0.7802], ["S", "4c", 0.3714, 0.25, 0.567]], "relaxed_in": "r²SCAN+rVV10", "starting_structure": "a measured one from the Crystallography Open Database"}, "values": {"host_band_gap_eV": 1.73, "stable_charges": [2, 0, -2], "transition_levels": [{"charges": "+2/0", "above_valence_band_eV": 0.63, "below_conduction_band_eV": 1.1}, {"charges": "0/-2", "above_valence_band_eV": 1.57, "below_conduction_band_eV": 0.15}], "formation_energy_with_fermi_level_at_valence_band_top_eV": {"+2": 0.56, "0": 1.81, "-2": 4.96}, "formation_energy_with_fermi_level_in_mid_gap_eV": 1.81, "growth_for_these_energies": {"favours_the_defect": "most", "chemical_potentials_from_elements_at_0_K_eV": {"S": -0.41}, "in_equilibrium_with": ["solid La₁₀S₁₉ from the Materials Project"]}, "opposite_growth": {"chemical_potentials_from_elements_at_0_K_eV": {"S": -2.83}, "in_equilibrium_with": ["solid LaS from the Materials Project"], "adds_to_formation_energy_eV": 2.42}}, "ground_state": {"method": "r²SCAN+rVV10", "program": "our DFT code", "energy_above_hull_meV_per_atom": 0, "magnetic_order": "none"}, "notes_on_the_results": {"notes": ["Aligned by the mean electrostatic potential, HSE06's valence-band top lies 0.32 eV below r²SCAN+rVV10's, and its conduction-band bottom 0.12 eV above r²SCAN+rVV10's, whose gap is 1.29 eV with the supercell's settings. Unless it is said below, a deep level stays put while those edges move, so its depth changes by that edge's shift.", "The level (+2/0) takes more than one electron at once (negative U), and there the charge +1 lies 0.32 eV higher. The level (0/−2) takes more than one electron at once (negative U), and there the charge −1 lies 0.29 eV higher with its hole self-trapped (and its self-interaction taken out).", "At a charge of −2, it has 4 La at 2.64 to 2.75 Å and 3 S at 2.87 to 2.95 Å. At a charge of 0, it has 1 S at 2.06 Å, and one S atom has moved 0.9 Å away from it. At a charge of +2, it has 2 S at 2.09 to 2.16 Å, and one La atom has moved 1.0 Å away from it.", "From its element at 0 K, whatever else that would form, it costs 0.41 eV less.", "At a charge of +1 the defect can capture a hole from the valence-band top, which frees 0.95 eV. Its luminescence isn't settled, since its level (+2/+1) turns on whether one of its orbitals moves with a band edge, which is in doubt, so these numbers are only for information. The atoms then rearrange, by 45.4 amu^½ Å in mass-weighted distance, and give 0.97 eV to phonons, which is more than that, so it gives off no light. An atom moves by 1.5 Å or more, so that distance is too long if a like site lies nearer. By the forces that set off that motion, the phonons' mean energy is 5 meV, and so the Huang–Rhys factor is 211. The two states' parabolas cross 0.00 eV up, which is the classical barrier to capture without light. Any error in HSE06's gap passes into these energies. This capture is at the level (+2/+1), 0.95 eV above the valence-band top and 0.78 eV below the conduction-band bottom. That isn't among the levels above, since the state at a charge of +1 misses being stable by 0.32 eV where it comes nearest. In that state, with one unpaired electron and 58% of the atoms' spin on four S, it has 1 S at 2.04 Å, and one S atom has moved 0.9 Å away from it.", "Much of the conduction-band bottom lies on La, whose 4f levels r²SCAN+rVV10 misplaces, so the defect's levels are less sure than usual. That near the conduction-band bottom, and at so high a charge, (0/−2) may not lie in the gap at all, given the error of the correction for the cell's size.", "These numbers aren't settled, and are only for information. With the Fermi level at the valence-band top, the formation energy came out at 1.50 eV at a charge of +1.", "With the Fermi level at the valence-band top, the formation energy is 3.68 eV at a charge of −1. By these runs that charge is never stable.", "The remaining notes are on the crystal's structure and ground state.", "Learned potentials relaxed some other structures of this formula and put them higher, and DFT didn't calculate them, so one may still be lower."], "on_the_method": {"known_error": "This sort of defect wasn't checked systematically, but donors' levels deeper than 0.1 eV were 0.4 eV from measured ones on average, and anion vacancies' 0.6 eV; formation energies were 0.5 eV off for Schottky and Frenkel pairs, nearly all in halides, and a like calculation of neutral oxygen vacancies was 0.8 eV off."}}, "run_times": {"this_property": ["Our DFT code, r²SCAN single point, 2 runs (20 atoms): 29 s (24 k-points) and 52 s (80 k-points) on 4 vCPUs (AMD EPYC).", "Our DFT code, r²SCAN single point with band energies (20 atoms, 24 k-points, bands at 44 k-points): 15 s on 16 vCPUs (AMD EPYC).", "Our DFT code, r²SCAN single point with band energies (20 atoms, 24 k-points, bands at 4 k-points): 21 s on 4 vCPUs (AMD EPYC).", "Our DFT code, HSE06 single point with band energies (20 atoms, 30 k-points, bands at 1 k-point): 2.1 min on 32 vCPUs (AMD EPYC).", "Our DFT code, r²SCAN single point with band energies (20 atoms, 40 k-points, bands at 4 k-points): 22 s on 4 vCPUs (AMD EPYC).", "Our DFT code, r²SCAN DFPT Γ-point phonons, permittivity and Born charges with their ground state (20 atoms, 40 k-points, further k-points of its own for the field's response): 1.7 min on 16 vCPUs (AMD EPYC).", "pydefect, finite-size charge corrections, 30 runs: 2 to 8 s each on 4 vCPUs, summing to 81 s.", "Its runs, timed or not, include those on the perfect crystal, and any on an element, but not those behind its hull of competing phases."]}}